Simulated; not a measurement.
{"formula": "Gd2BiO2", "space_group": "I4/mmm", "property": "vacancy", "of": {"defect": "Gd vacancy", "charge": 0}, "method": {"name": "r²SCAN supercell, relaxed in a fixed cell", "program": "dft", "known_error": "In 25 pure metals the vacancy's energy was 0.3 eV from the measured one on average and up to 1.1 eV off; no alloy or metallic compound was checked, and of magnetic compounds only two oxides, whose O vacancies were 0.3 and 0.9 eV too high."}, "notes": ["It is in an antiferromagnetic supercell of 60 atoms that repeats every 11.1 Å.", "In the compound the chemical potential of Gd is at most its element's, and wherever it is lower, the vacancy costs less by as much.", "The values leave out spin–orbit coupling.", "The remaining notes are on the crystal's structure and ground state.", "Without a U, r²SCAN can turn an insulating oxide or halide with moments into a metal.", "r²SCAN can choose the wrong magnetic order in a metal."], "values": {"formation_energy_with_its_atom_put_in_its_element_eV": 6.86, "the_same_with_no_atom_moved_eV": 8.73, "element_as": "ferromagnetic hcp Gd (space group P6_3/mmc)", "change_of_net_moment_muB": 7.0}, "structure": {"cell": {"a": 3.908, "c": 13.643}, "sites": [["Gd", "4e", 0, 0, 0.3335], ["Bi", "2a", 0, 0, 0], ["O", "4d", 0, 0.5, 0.25]], "relaxed_in": "r²SCAN", "starting_structure": "a calculated one from the Materials Project"}, "ground_state": {"method": "r²SCAN", "program": "dft", "energy_above_hull_meV_per_atom": 0, "magnetic_order": "antiferromagnetic"}, "notes_on_the_results": {"notes": ["Relaxing moves the nearest atoms: 4 O by 0.24 Å outwards on average. The distances that shorten by 0.4 Å or more, to under 3.6 Å, are 4 Bi–Bi from 3.91 to 3.44 Å.", "A learned potential (PET-OMat) gave DFT its first guess. It finds the crystal itself ready to distort, which may be its own error, so it didn't look for other minima, and one may be lower. From the undistorted crystal, DFT reached the same energy."]}, "run_times": {"this_property": ["The learned potential PET-OMat, relaxations of a supercell with a vacancy (59 atoms, 1 defect position): 54 s on 16 vCPUs (Intel Xeon).", "r²SCAN relaxation in a fixed cell, 3 runs (16 k-points, spin-polarised): from 2.4 min (60 atoms, 6 steps) to 3.9 min (59 atoms, 8 steps) on 16 vCPUs (AMD EPYC), summing to 8.8 min.", "r²SCAN single point, 3 runs (spin-polarised): from 1.9 min (59 atoms, 16 k-points) to 7.2 min (59 atoms, 144 k-points) on 16 vCPUs (AMD EPYC), summing to 11 min.", "r²SCAN single point (10 atoms, 96 k-points, spin-polarised): 16 s on 4 vCPUs (AMD EPYC).", "Together these used 5.6 vCPU-hours.", "Its runs, timed or not, include those on the perfect crystal, but not any shared ones behind its element's energy."]}}